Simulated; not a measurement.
{"formula": "Cs2GdTmS4", "space_group": "P-3m1", "property": "band gap", "method": {"name": "HSE06, without phonons or spin–orbit coupling", "program": "our DFT code", "known_error": "In our tests on six semiconductors with 4f electrons in the core, HSE06's gap was narrower than the measured one, mostly an edge of absorption, by 0.35 eV on average and by up to 0.6."}, "notes": ["Whether the gap is direct is judged in the zone of the magnetic cell, which is twice as large as the crystal's primitive cell and folds its bands.", "Real 4f levels can lie within the gap, and absorb light below it.", "HSE06 with spin–orbit coupling isn't set up here for magnets.", "The remaining notes are on the crystal's structure and ground state.", "Tm is calculated as trivalent, with its 4f electrons held in the core, so their moment and levels are left out. Its PAW file is pslibrary's, regenerated with an added f projector that was set by agreement with VASP.", "Tm's empty 4f level may really lie below the conduction band, and narrow the gap.", "r²SCAN+rVV10 can choose the wrong magnetic order, or give one to a crystal that really has none."], "values": {"band_gap_eV": 3.07, "gap_type": "direct", "least_direct_gap_eV": 3.07, "band_gap_with_spin_orbit_eV": null}, "structure": {"cell": {"a": 4.049, "c": 16.007}, "sites": [["Cs", "2d", "1/3", "2/3", 0.2522], ["Gd", "1a", 0, 0, 0], ["Tm", "1b", 0, 0, 0.5], ["S", "2d", "1/3", "2/3", 0.589], ["S", "2d", "1/3", "2/3", 0.9061]], "relaxed_in": "r²SCAN+rVV10", "starting_structure": "a calculated one from the Open Quantum Materials Database"}, "ground_state": {"method": "r²SCAN+rVV10", "program": "our DFT code", "energy_above_hull_meV_per_atom": 3, "band_gap_eV": 2.5, "magnetic_order_without_the_4f_moments_of_Tm": "antiferromagnetic"}, "run_times": {"this_property": ["Our DFT code, HSE06 single point with band energies (16 atoms, 18 k-points, bands at 5 k-points, spin-polarised): 9.7 min on 16 vCPUs (Intel Xeon)."]}}